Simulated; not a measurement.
{"formula": "C6H13O3P", "space_group": "P2_1/m", "property": "orbital make-up of the electronic states", "method": {"name": "r²SCAN+rVV10, with Löwdin's projections of the states", "program": "our DFT code", "known_error": "In our tests on 61 crystals, our DFT code and VASP agreed within 0.05 eV on a centre and 1 point on a share nine times in ten, but another choice of orbitals often changes a share by 10 to 60% of itself, and typically moves a centre by 0.1 eV, or by 0.3 for an early metal's d and 0.7 for a metal's p."}, "notes": ["Our DFT code projects the states on free atoms' orbitals, made orthogonal by Löwdin's method, and our own script averages over energy, so counts and shares are approximate.", "A shell's centre is the mean energy of the middle 80% of its filled states, over all its element's atoms, and its marks are the means around their 10% and 90% points. Its count includes its share of the bonds, so a formally empty shell has one too.", "What a shell has below the lowest energy that is counted, as in the 2s bands of N, O and F, is left out, so its count can be short.", "Energies are from the valence-band top, and states are counted down to −12 eV. A shell may have gaps between its marks, so its centre is a mean and needn't be a level. Weight in a distant band can pull a mark far out, and the centre too.", "The shares of the highest filled and the lowest empty state are means over any states that are degenerate with them. Those within 0.3 eV can differ, since a flatter band nearby can outweigh that state.", "The remaining notes are on the crystal's structure and ground state.", "In a crystal of molecules, the gap in r²SCAN+rVV10 was typically 35 to 45% narrower than by G₀W₀ in our tests."], "caution": "Some of these results are doubtful; see the notes after them.", "structure": {"cell": {"a": 6.382, "b": 6.78, "c": 8.949, "beta": 104.03}, "sites": [["C", "2e", 0.2182, 0.25, 0.165], ["C", "2e", 0.2643, 0.25, 0.5008], ["C", "4f", 0.1979, 0.0647, 0.4041], ["C", "4f", 0.2884, 0.0632, 0.2611], ["H", "2e", 0.0415, 0.25, 0.1242], ["H", "2e", 0.1929, 0.25, 0.6002], ["H", "2e", 0.4401, 0.25, 0.5469], ["H", "4f", 0.0215, 0.0567, 0.3673], ["H", "4f", 0.2335, 0.5686, 0.1922], ["H", "4f", 0.2508, 0.5678, 0.4729], ["H", "4f", 0.3045, 0.5574, 0.9201], ["H", "4f", 0.4654, 0.0574, 0.2953], ["P", "2e", 0.3188, 0.25, -0.005], ["O", "2e", 0.564, 0.25, 0.0366], ["O", "4f", 0.2218, 0.0702, 0.8931]], "relaxed_in": "r²SCAN+rVV10", "starting_structure": "a measured one from the Crystallography Open Database"}, "values": {"filled_shells": {"C 2p": {"electrons_per_atom": 3.1, "centre_eV": -3.06, "lower_mark_eV": -7.3, "upper_mark_eV": -0.5}, "H 1s": {"electrons_per_atom": 0.7, "centre_eV": -3.75, "lower_mark_eV": -8.5, "upper_mark_eV": -0.6}, "P 3p": {"electrons_per_atom": 1.3, "centre_eV": -5.49, "lower_mark_eV": -8.6, "upper_mark_eV": -2.5}, "O 2p": {"electrons_per_atom": 5.0, "centre_eV": -3.26, "lower_mark_eV": -7.7, "upper_mark_eV": -1.1}}, "shares_within_0.3_eV_of_the_valence_band_top_percent": {"C 2p": 60, "O 2p": 20, "H 1s": 14, "P 3p": 2, "the rest": 4}, "shares_within_0.3_eV_of_the_conduction_band_bottom_percent": {"H 1s": 46, "C 2p": 11, "O 2p": 2, "P 3p": 1, "the rest": 41}, "shares_of_the_highest_filled_state_percent": {"C 2p": 55, "O 2p": 27, "H 1s": 12, "P 3p": 2, "the rest": 5}, "shares_of_the_lowest_empty_state_percent": {"H 1s": 46, "C 2p": 11, "O 2p": 1, "the rest": 41}}, "ground_state": {"method": "r²SCAN+rVV10", "program": "our DFT code", "energy_above_hull_meV_per_atom": 32, "magnetic_order": "none"}, "notes_on_the_results": {"notes": ["The rest of the states lies in shells that aren't named, such as most elements' outer s, or in no orbital, as between the atoms. At the conduction-band bottom it is so large that the named shells are a poor description.", "The remaining notes are on the crystal's structure and ground state.", "Its volume ends 7% smaller and its cell's a ends 6% shorter than in the measured structure from which it began. The calculation leaves out thermal and zero-point expansion."]}, "run_times": {"this_property": ["Our DFT code, r²SCAN+rVV10 single point with density of states (46 atoms, 48 k-points, 504-point k-mesh for the density of states): 48 s on 16 vCPUs (AMD EPYC)."]}}